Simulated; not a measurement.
{"formula": "Cd2PdO4", "space_group": "Pbam", "property": "refractive index and optical absorption", "method": {"name": "r²SCAN by independent particles, moved to HSE06's gap, without excitons, local fields, phonons or spin–orbit coupling", "program": "dft", "known_error": "In our tests on 54 crystals with direct gaps over 1.2 eV, it missed the refractive index measured below the gap by 3% on average, while Abbe numbers were about a quarter too high, and absorption near the edge was often only half the measured."}, "notes": ["The onsets share the error of HSE06's gap. We have no test on such crystals, and in our tests on nine compounds of Pd, Pt or Ir without moments, none an oxide, fluoride or chloride, HSE06 missed the measured gap by 0.3 eV on average, either way.", "The remaining notes are on the crystal's structure and ground state.", "The gap of an oxide of Zn, Cd, In or tetravalent Sn in r²SCAN is often half the real one."], "caution": "Some of these results are doubtful; see the notes after them.", "structure": {"cell": {"a": 5.56, "b": 9.743, "c": 3.12}, "sites": [["Cd", "4g", 0.0624, 0.3224, 0], ["Pd", "2b", 0, 0, 0.5], ["O", "4g", 0.224, 0.039, 0], ["O", "4h", 0.1345, 0.8093, 0.5]], "relaxed_in": "r²SCAN", "starting_structure": "a calculated one, made by putting other elements into a structure from the Materials Project or the Crystallography Open Database and relaxing it with the learned potential PET-OMat"}, "values": {"refractive_index_at_long_wavelengths": 2.53, "electronic_permittivity": 6.4, "refractive_index_at_589_nm": 2.73, "refractive_index_at_589_nm_by_polarisation": {"along a": 2.76, "along b": 2.65, "along c": 2.79}, "birefringence_at_long_wavelengths": 0.115, "birefringence_at_589_nm": 0.145, "abbe_number": null, "onset_of_direct_absorption_at_1_per_μm_eV": 2.76, "onset_above_band_gap_eV": 0.74, "onset_of_direct_absorption_at_10_per_μm_eV": 3.11, "direct_absorption_at_589_nm_per_μm": 0, "efficiency_of_an_ideal_solar_cell_0.5_μm_thick_by_direct_absorption_percent": 6.2}, "ground_state": {"method": "r²SCAN", "program": "dft", "energy_above_hull_meV_per_atom": 0, "magnetic_order": "none"}, "notes_on_the_results": {"notes": ["Every transition is moved up by 1.10 eV, which makes the least direct gap 2.11 eV, as in HSE06. The band gap in HSE06 is 2.01 eV, and without phonons nothing is absorbed between the two.", "The transition across r²SCAN's least direct gap, at Γ, is forbidden or nearly so: its Kane energy 2|p|²/m is under 0.01 eV. The first transition at that point whose mean Kane energy is 1 eV or more lies 1.21 eV higher.", "Direct absorption that is under 1 per μm, but can still matter in a thick piece, begins at the least direct gap of 2.11 eV.", "Some polarisation reaches 1 per μm at 2.71 eV, and at 2.81 eV all of them do, a spread of 0.10 eV. By axis, it is first reached at 2.81 eV along a, 2.71 eV along b and 2.74 eV along c.", "Up to 9 eV, the mean ε₂, smoothed by 0.1 eV, has peaks of 12 at 4.7 eV and 7.8 at 6.1 eV.", "The mean index rises by 0.2179 from 656 to 486 nm, for an Abbe number of 8.0, which doesn't count, since the crystal absorbs at or near those wavelengths.", "Sunlight (AM1.5G) offers 14.3 mA/cm² above the band gap of 2.01 eV, of which a film 500 nm thick on a mirror, with no reflection at its front, absorbs 4.0 by direct transitions. With only the radiative loss of a perfect absorber with that gap, a film's efficiency would be 6.2%. That is as uncertain as the absorption near the edge.", "The shift exceeds the gap that it corrects, so the strength of the absorption near the edge is uncertain."]}, "run_times": {"this_property": ["HSE06 single point with band energies (14 atoms, 135 k-points, bands at 6 k-points): 29 s on 16 vCPUs (AMD EPYC).", "r²SCAN single point with independent-particle optics (14 atoms, 210 k-points, 105-point k-mesh for the optics, 131 bands, k·p interpolation between the k-points): 75 s on 4 vCPUs (AMD EPYC).", "r²SCAN single point with independent-particle optics (14 atoms, 210 k-points, 1 k-point for the optics, 28 empty bands): 22 s on 4 vCPUs (AMD EPYC).", "Together these used 14 vCPU-minutes."]}}